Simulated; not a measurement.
{"formula": "K3Hg2ZnF9", "space_group": "P-3m1", "property": "effective masses", "method": {"name": "r²SCAN without spin–orbit coupling or phonons, as the bare bands' conductivity masses, averaged over each edge's carriers at 300 K", "program": "The DFT code and BoltzTraP2 26.3.1"}, "notes": ["A carrier's mass is the harmonic mean over directions.", "The distance to the next band is the least at one k-point, among the states within 0.1 eV of the edge.", "Spin–orbit coupling on its heavy atoms can change the masses markedly.", "The remaining notes are on the crystal's structure and ground state.", "The gap of a halide in r²SCAN is typically 25 to 35% too narrow, by our tests."], "caution": "Some of these results are doubtful; see the notes after them.", "structure": {"cell": {"a": 6.154, "c": 7.537}, "sites": [["K", "1a", 0, 0, 0], ["K", "2d", "1/3", "2/3", 0.3261], ["Hg", "2d", "1/3", "2/3", 0.8144], ["Zn", "1b", 0, 0, 0.5], ["F", "3e", 0.5, 0, 0], ["F", "6i", 0.1541, 0.8459, 0.6533]], "relaxed_in": "r²SCAN", "starting_structure": "a calculated one from the Alexandria database"}, "values": {"electron_mass_mₑ": 0.44, "electron_masses_by_direction_mₑ": {"in the ab plane": 0.43, "along c": 0.47}, "electron_density_of_states_mass_mₑ": 0.44, "effective_density_of_conduction_states_at_300_K_per_cm3": 7.3e+18, "conduction_bottom_at": "Γ", "distance_to_the_next_conduction_band_eV": 2.66, "hole_mass_mₑ": 1.0, "hole_masses_by_direction_mₑ": {"in the ab plane": 1.0, "along c": 1.0}, "hole_density_of_states_mass_mₑ": 6.8, "effective_density_of_valence_states_at_300_K_per_cm3": 4.5e+20, "valence_top_at": "A", "distance_to_the_next_valence_band_eV": 0.0}, "ground_state": {"method": "r²SCAN", "program": "dft", "energy_above_hull_meV_per_atom": 38, "magnetic_order": "none"}, "notes_on_the_results": {"notes": ["Two bands meet at the valence top, to within 5 meV.", "HSE06 puts the valence top at M, so the holes' masses may differ from these.", "The gap of these bands, 1.78 eV, is well under HSE06's with spin–orbit coupling, 3.03, so their edges may be other states than the real ones, or have other shapes."], "on_the_method": {"known_error": "These bands' gap is far from HSE06's, which our tests don't cover, and a light band's mass can then be off by a factor of two or more."}}, "run_times": {"this_property": ["r²SCAN single point with band energies (15 atoms, 36 k-points, bands at 38 k-points): 19 s on 4 vCPUs (Intel Xeon).", "r²SCAN single point with band energies, 5 runs (15 atoms, 36 k-points): from 8 s (bands at 109 k-points) to 30 s (bands at 320 k-points) on 16 vCPUs (Intel Xeon), summing to 94 s.", "BoltzTraP2, band interpolation and Boltzmann transport (15 atoms, 3 bands, 595 irreducible k-points): 19 s on 4 vCPUs (Intel Xeon).", "Together these used 28 vCPU-minutes."]}}